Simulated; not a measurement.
{"formula": "CeRuH6", "space_group": "R-3m", "property": "band gap", "method": {"name": "HSE06, without phonons or spin–orbit coupling, but for the values that name the coupling", "program": "dft", "known_error": "In our three tests on gaps that end in an empty f level, HSE06 without spin–orbit coupling lay 0 to 1.1 eV above the measured optical gap."}, "notes": ["In our tests on eight semiconductors of Ru or Ir, HSE06's gaps were 0.3 eV wider than measured on average, and r²SCAN's were the nearer in six.", "The remaining notes are on the crystal's structure and ground state.", "r²SCAN leaves the 4f electron of trivalent Ce at the Fermi level, which can make an insulator a metal. A partly filled 4f shell has several states in r²SCAN, and a calculation can end in one that is up to 0.1 eV per atom above the lowest."], "values": {"band_gap_eV": 1.62, "gap_type": "direct", "valence_top_at": "Γ", "conduction_bottom_at": "Γ", "least_direct_gap_eV": 1.62, "band_gap_with_spin_orbit_eV": 1.56}, "structure": {"cell": {"a": 4.467, "c": 11.344}, "sites": [["Ce", "3a", 0, 0, 0], ["Ru", "3b", 0, 0, 0.5], ["H", "18h", 0.1524, 0.8476, 0.2475]], "relaxed_in": "r²SCAN", "starting_structure": "a calculated one from the Alexandria database"}, "ground_state": {"method": "r²SCAN", "program": "dft", "energy_above_hull_meV_per_atom": 88, "band_gap_eV": 0.79, "magnetic_order": "none"}, "notes_on_the_results": {"notes": ["The gap with spin–orbit coupling is HSE06's, less the 0.06 eV that the coupling takes from the gap in r²SCAN on this structure."]}, "run_times": {"this_property": ["HSE06 single point with band energies (8 atoms, 6×6×6 k-mesh, bands at 3 k-points): 32 s on 16 vCPUs (Intel Xeon).", "r²SCAN+SOC single point with band energies (8 atoms, 6×6×6 k-mesh, with a search for the band edges over many further k-points): 6 s on 16 vCPUs (Intel Xeon).", "Together these used 10 vCPU-minutes.", "Of these, the runs added for a study of the band edges with spin–orbit coupling (methods run: r²SCAN+SOC) used 96 vCPU-seconds.", "A calculation may also rest on runs that weren't added for it."]}}